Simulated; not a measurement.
{"formula": "BaMoO3", "space_group": "Cm", "property": "surface energy and band edges", "of": {"face": "(0 0 1)", "terminations": ["Mo, with BaO3 at 1.05 Å beneath it as cut", "3 O, with Ba at 0.27 Å beneath it as cut"]}, "method": {"name": "r²SCAN+U (U = 2.7 eV on Mo) on a slab", "program": "dft", "known_error": "Magnets with a gap are untested, and on ten faces of other crystals ionisation energies were on average 0.8 eV too low in r²SCAN and 0.4 eV off in HSE06, and up to 1.7 and 1.1 too low. No slab in those tests had a U."}, "notes": ["The slab was started in the crystal's magnetic order, and no other was tried at the face.", "The moments are sizes, for each element's outermost atoms, however deep those lie. Each is within a sphere whose radius is about 0.4 of its atom's shortest bond, so a change in that bond at the face changes the value by that alone.", "The cut breaks 19.9 Ba–O (2.94 to 3.18 Å), 9.9 Mo–O (2.04 to 2.09 Å) and 3.3 Mo–Mo (2.55 Å) bonds per nm², for the two new faces together.", "The slab's two sides differ, so its energy and stress are their means, and any pair of numbers is in the order of the terminations.", "The slab is bare and stoichiometric. A learned potential (PET-OMat) chose its cut and starting positions, from which r²SCAN+U relaxed it, with its middle held. A reconstruction may have been missed.", "The remaining notes are on the crystal's structure and ground state.", "The gap in r²SCAN+U may be too narrow, but a U on Mo or W can also open a gap in a crystal that is really a metal.", "r²SCAN+U can choose the wrong magnetic order, or give one to a crystal that really has none.", "With a U, an order of the d orbitals can distort a crystal far more than it really does."], "caution": "Some of these results are doubtful; see the notes after them.", "values": {"mean_surface_energy_J_per_m2": 0.81, "ionisation_energy_eV": [5.0, 3.77], "electron_affinity_eV": [4.14, 2.91], "mean_tensile_surface_stress_averaged_over_directions_N_per_m": -1.2, "outer_atoms_move_out_from_slab_middle_A": [{"Mo": -0.41}, {"O": {"least": -0.32, "greatest": -0.12}}], "moment_within_spheres_of_topmost_atoms_μB": [{"Mo": 0.43}, {"Mo": 0.01}], "their_moment_within_spheres_in_the_crystal_μB": [{"Mo": 0.89}, {"Mo": 0.87}]}, "structure": {"cell": {"a": 10.257, "b": 5.889, "c": 8.019, "beta": 115.58}, "sites": [["Ba", "2a", 0, 0, 0], ["Ba", "2a", 0.2111, 0, 0.6348], ["Ba", "2a", 0.429, 0, 0.2773], ["Mo", "2a", 0.592, 0, 0.7829], ["Mo", "2a", 0.7151, 0, 0.1356], ["Mo", "2a", 0.8324, 0, 0.4936], ["O", "2a", 0.4947, 0, 0.9573], ["O", "2a", 0.7038, 0, 0.6361], ["O", "2a", 0.9329, 0, 0.3142], ["O", "4b", 0.1905, 0.2698, 0.3091], ["O", "4b", 0.234, 0.2636, 0.9662], ["O", "4b", 0.4606, 0.2539, 0.6392]], "relaxed_in": "r²SCAN+U (U = 2.7 eV on Mo)", "starting_structure": "a calculated one from the Open Quantum Materials Database", "slab": {"atoms": 90, "thickness_A": 21.7, "surface_cell": {"a": 5.89, "b": 10.26, "gamma": 90.0}}}, "ground_state": {"method": "r²SCAN+U", "program": "dft", "energy_above_hull_meV_per_atom": 107, "magnetic_order": "antiferromagnetic"}, "notes_on_the_results": {"notes": ["Those differ slightly, which adds to the error of any difference between the runs, and can by itself fail a check.", "Relaxed in a learned potential, the crystal itself gains a little by distorting, which may have lowered this surface energy by up to 0.04 J/m².", "A calculation of the band edges in HSE06 failed.", "In the slab's middle, the orbitals that have a U started from the crystal's own filling. Near its faces they went on from a thinner slab's, which had started from that too. The free atoms were slightly shaken. Some or all of the outer Mo ions ended in another filling than the crystal's. The outer ions' other fillings weren't searched, and one may lie lower.", "Another cut of this face, which the learned potential puts about as low or lower, wasn't calculated to the end or failed a check.", "The remaining notes are on the crystal's structure and ground state.", "The crystal's relaxation began in space group R-3m with 15 atoms in the primitive cell, and didn't keep that symmetry.", "The crystal lies 107 meV per atom above another structure of this formula, one built by analogy with a form of SrMoO₃, in space group P4/mmm.", "Another structure of this formula, one from the Materials Project in space group P4/mmm, lies 87 meV per atom below the crystal.", "A U works against bonds between atoms of Mo or W, and favours moments in their place: in our tests with r²SCAN, it removed the pairs of MoO₂'s measured structure, and took the real La₂Mo₂O₇ from 9 to 67 meV per atom above the hull. This crystal has such bonds, so its energy above the hull is probably too high. Here such atoms have moments and lie near enough to bond, so those moments, the structure and any gap may be false."]}, "run_times": {"this_property": ["The learned potential PET-OMat, first guess at the structure, which DFT may not use (30 atoms): 12 s on 4 vCPUs (Intel Xeon).", "The learned potential PET-OMat, screening and relaxations of candidate slabs, 5 runs: from 2.0 min (at most 96 atoms, 1 face) to 7.3 min (at most 96 atoms, 8 faces) on 16 vCPUs (AMD EPYC), summing to 22 min.", "r²SCAN+U single point, 2 runs (90 atoms, spin-polarised, cell with vacuum): 52 min (25 k-points) and 2.2 h (100 k-points) on 32 vCPUs.", "r²SCAN+U single point, 22 runs (spin-polarised): from 28 s (30 atoms, 75 k-points) to 36 min (150 atoms, 10 k-points, cell with vacuum) on 16 vCPUs, summing to 2.9 h.", "r²SCAN+U single point, 3 runs (spin-polarised, cell with vacuum): from 8.3 min (90 atoms, 70 k-points) to 47 min (150 atoms, 30 k-points) on 32 vCPUs, summing to 76 min.", "r²SCAN+U relaxation in a fixed cell, 9 runs (spin-polarised): from 4.5 min (30 atoms, 75 k-points, 10 steps) to 40 min (90 atoms, 8 k-points, cell with vacuum, 9 steps) on 16 vCPUs, summing to 1.7 h.", "r²SCAN+U relaxation in a fixed cell, 3 runs (spin-polarised): from 16 min (90 atoms, 35 k-points, cell with vacuum, 11 steps) to 58 min (150 atoms, 8 k-points, cell with vacuum, 26 steps) on 32 vCPUs, summing to 97 min.", "r²SCAN+U single point with band energies (90 atoms, 70 k-points, bands at 29 k-points, spin-polarised, cell with vacuum): 14 min on 32 vCPUs (Intel Xeon).", "r²SCAN+U single point with band energies, 4 runs (spin-polarised): from 10 s (30 atoms, 24 k-points, bands at 1 k-point) to 32 min (150 atoms, 10 k-points, bands at 14 k-points, cell with vacuum) on 16 vCPUs, summing to 39 min.", "HSE06 single point with band energies (30 atoms, 24 k-points, bands at 3 k-points, spin-polarised): 2.0 min on 16 vCPUs (AMD EPYC).", "HSE06 single point with band energies (30 atoms, 24 k-points, bands at 3 k-points, spin-polarised): 45 s on 32 vCPUs (AMD EPYC).", "PBEsol+U single point, 2 runs (30 atoms, 9 k-points, spin-polarised): 17 to 22 s each on 4 vCPUs (AMD EPYC).", "PBEsol+U search for the lowest filling of the orbitals (30 atoms, 9 k-points, spin-polarised, light settings): 2.4 min on 4 vCPUs (AMD EPYC).", "HSE06 single point, unfinished, 2 runs (60 atoms, spin-polarised, cell with vacuum): 20 h (12 k-points) and 20 h (6 k-points) on 16 vCPUs (Intel Xeon).", "Together these used 927 vCPU-hours.", "These runs were for 8 cuts of its faces together."]}}